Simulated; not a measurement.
{"molecule": "PCl2(SH)", "what": "The cross section and rate for the ionisation of dichloro(sulfanyl)phosphine by electrons, with its polarisability, in the gas", "formula": "HCl2PS", "ligands": {"SH": "sulfanyl"}, "about": "Each species is calculated as one molecule in vacuum, in its lowest form found. Molecules are chosen to fill series, and some have never been made.", "series": ["The ions of MCl2(SH), in the gas", "The ions of PCl2X, in the gas", "The ions of PCl₃₋ₙ(SH)ₙ, in the gas"], "method": {"structure": "The lowest form found of the neutral, a singlet, from starts that the learned potential OrbMol-v2 proposed. It was relaxed in ωB97X-D3(BJ), in PySCF.", "cross_section": "The binary-encounter-Bethe (BEB) model of Kim and Rudd (Phys. Rev. A 50, 3954), a formula with no fitted constant, on the binding and kinetic energies of Hartree–Fock orbitals from PySCF 2.15.1. Those are in def2-TZVP. The level with the largest share (94%) of the orbital that ωB97X-D3(BJ)'s ion lacks is moved to ωB97M-V's vertical ionisation energy, as is any that lies above that, and the others keep Hartree–Fock's energies, which are often too deep. The rates depend strongly on those levels, so they're rougher than the peak. It's the total over all the ions that a collision gives, but leaves out excitation followed by autoionisation. Orbitals of like energies are listed together. Atoms beyond Ne have that basis uncontracted, and SBKJC core potentials, after Huo and Kim (Chem. Phys. Lett. 319, 576). Ionisation from those cores is left out.", "on_G₀W₀'s_levels": "The same sum, on ωB97X-D3(BJ)'s orbitals in that basis, with their binding energies from PySCF's G₀W₀ (density-fitted, by analytic continuation), and with no level moved. Each estimates a band of the photoelectron spectrum, without spin–orbit coupling, though beyond about 20 eV a real band often breaks up into satellites. Levels that DFT puts deeper than 40 eV only keep DFT's energies, and are marked so. A level's make-up is Löwdin's, in the free atoms' orbitals.", "dipole_and_polarisability": "ωB97M-V without its VV10 term, in PySCF, with all electrons in x2c-TZVPPall and diffuse functions. The polarisability is the electronic part alone, from the dipole in small static fields."}, "checks_against_measurements": ["On 13 measured peak cross sections of main-group molecules (etchants, CO2 and halides of Si, Ga, Ge and Sn), BEB on Hartree–Fock's levels is off by a mean of 1.54 Å² (20.6%), and it misses the limits that were set beforehand (20% in values, 50% in their differences, and 85% of those with the right sign). Its mean signed error is -9.8%, and its largest is 3.71 Å². Its differences between related molecules are 38% off, and 10 of the 11 that are clearly not zero have the right sign. On those 13, BEB on G₀W₀'s levels is off by 22.7%, and misses the limits too. On 7 more (alcohols, oxides of nitrogen and C2H2), which are too few to judge, the two are off by 12.5% and 20.6%, or 16.1% and 19.5% with a rough value for SiMe4.", "The rates, and the cross sections away from the peak, aren't checked.", "On 240 measured photoelectron bands up to 20 eV, of 50 small closed-shell molecules with no metal (matched in order), G₀W₀ is off by a mean of 0.24 eV (1.6%) and at most 1.0 eV, which passes the limit of 3% that was set beforehand. On 58 measured first bands of closed shells, many with heavy atoms, G₀W₀ is off by a mean of 0.15 eV (1.3%) and at most 0.5 eV, which passes the limit of 3% that was set beforehand. Radicals' aren't checked.", "On 16 measured polarisabilities (of hydrides, halides, three metallocenes and OsO4), ωB97M-V is off by a mean of 0.31 Å³ (3.6%), which passes the limit of 6% that was set beforehand, as do its trends. It had no case like this one, so this counts as unchecked."], "vertical_ionisation_energy_eV": {"ωB97M-V": 9.83, "PBE0-D3(BJ)": 9.67, "r²SCAN-D4": 9.54, "B2GP-PLYP-D3(BJ)": 9.77, "CCSD(T)": 9.89}, "Hartree–Fock_orbitals_[binding_eV,kinetic_eV,electrons]": [[10.2, 20.8, 2, "moved to the ionisation energy"], [11.1, 20.8, 2], [12.5, 25.1, 2], [13.2, 23.2, 4], [14.1, 20.4, 2], [15.2, 18.7, 2], [15.8, 21.2, 2], [16.5, 18.7, 2], [21.2, 16.2, 2], [27.6, 12.2, 2], [30.0, 15.0, 2], [31.7, 11.7, 2]], "BEB_cross_section_Å²": {"10 eV": 0.0288, "12 eV": 0.505, "15 eV": 1.94, "20 eV": 5.13, "30 eV": 9.33, "50 eV": 12.5, "70 eV": 13.0, "100 eV": 12.3, "200 eV": 9.39, "500 eV": 5.32, "1000 eV": 3.17}, "its_peak": {"eV": 67, "Å²": 13.0}, "BEB_rate_coefficient_for_Maxwellian_electrons_m³_per_s": {"kT = 2 eV": {"value": 3.1e-16, "with_the_methods'_highest_and_lowest_ionisation_energies": [3.1e-16, 3.5e-16]}, "kT = 3 eV": {"value": 2.7e-15, "with_the_methods'_highest_and_lowest_ionisation_energies": [2.6e-15, 2.8e-15]}, "kT = 5 eV": {"value": 1.8e-14, "with_the_methods'_highest_and_lowest_ionisation_energies": [1.8e-14, 1.9e-14]}, "kT = 10 eV": {"value": 9.4e-14, "with_the_methods'_highest_and_lowest_ionisation_energies": [9.3e-14, 9.5e-14]}}, "on_G₀W₀'s_levels": {"G₀W₀_levels_[binding_eV,kinetic_eV,electrons,make-up]": [[10.0, 21.4, 2, "31% S 3p, 28% Cl 3p"], [10.6, 21.4, 2, "64% S 3p, 28% Cl 3p"], [11.8, 25.2, 2, "97% Cl 3p"], [12.4, 23.2, 4, "86% Cl 3p"], [13.2, 20.3, 2, "49% Cl 3p, 27% S 3p"], [14.3, 18.5, 2, "44% Cl 3p, 23% P 3p"], [14.8, 21.1, 2, "58% Cl 3p, 21% P 3p"], [15.5, 18.6, 2, "32% S 3p, 28% Cl 3p"], [19.2, 16.4, 2, "34% P 3s, 24% Cl 3p"], [23.7, 12.5, 2, "58% S 3s"], [25.5, 15.1, 2, "87% Cl 3s"], [26.9, 11.5, 2, "61% Cl 3s, 22% P 3s"]], "BEB_cross_section_Å²": {"10 eV": 0.00783, "12 eV": 0.576, "15 eV": 2.46, "20 eV": 6.07, "30 eV": 10.7, "50 eV": 14.1, "70 eV": 14.4, "100 eV": 13.6, "200 eV": 10.3, "500 eV": 5.76, "1000 eV": 3.43}, "its_peak": {"eV": 64, "Å²": 14.5}, "BEB_rate_coefficient_for_Maxwellian_electrons_m³_per_s": {"kT = 2 eV": 3.8e-16, "kT = 3 eV": 3.2e-15, "kT = 5 eV": 2.1e-14, "kT = 10 eV": 1.1e-13}, "agreement": "Its first level, at 9.95 eV, is 1% above ωB97M-V's vertical ionisation energy. Its peak is 11% above that on Hartree–Fock's levels, and its rate at kT = 3 eV is 21% above theirs."}, "in_ωB97M-V": {"dipole_moment_D": 1.57, "mean_polarisability_Å³": 11.5}, "atoms_in_ωB97X-D3(BJ)_Å": "P 0.000 0.000 0.000; Cl -1.287 1.193 -1.068; Cl 1.175 -0.688 -1.524; S -1.114 -1.756 0.260; H -1.477 -1.411 1.504", "run_times": ["ωB97X-D3(BJ) relaxations of a neutral species, with its vibrations, and its single points in four functionals and with spin–orbit coupling, and its ions at that structure, its Hartree–Fock orbitals and its dipole in small fields, in PySCF (5 atoms): 198 s on 4 vCPUs (AMD EPYC).", "ωB97X-D3(BJ) single points of a neutral and its cation, with the neutral's Hartree–Fock orbitals and G0W0 levels, in PySCF (5 atoms): 35 s on 4 vCPUs (AMD EPYC)."]}